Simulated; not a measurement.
{"formula": "LaPd8Ga4", "space_group": "I4/mmm", "property": "plasma frequency and Fermi velocity", "method": {"name": "r²SCAN", "program": "The DFT code and BoltzTraP2 26.3.1", "known_error": "In our tests on 28 metals, its plasma frequencies missed the measured ones by 13% in the median and were mostly too high, most of all in the magnets Fe and FeSn, at 1.7 and 2.6 times the measured."}, "notes": ["BoltzTraP2 interpolated the bands from 1765 irreducible k-points. The sums over the Fermi surface are at 300 K, without spin–orbit coupling. The plasma frequency is Drude's, unscreened. All electrons are taken to have one mean free path λ, which isn't calculated. Correlations that make electrons heavier are left out."], "values": {"plasma_frequency_eV": 4.33, "rms_fermi_velocity_1e5_m_per_s": 5.0, "resistivity_times_mean_free_path_1e-16_ohm_m2": 14.7, "lowest_plasma_frequency_eV": 4.15, "highest_plasma_frequency_eV": 4.42, "resistivity_times_mean_free_path_along_best_axis_1e-16_ohm_m2": 14.7, "resistivity_times_mean_free_path_along_worst_axis_1e-16_ohm_m2": 14.8}, "structure": {"cell": {"a": 8.829, "c": 5.38}, "sites": [["La", "2a", 0, 0, 0], ["Pd", "8i", 0.3386, 0, 0], ["Pd", "8j", 0.2742, 0.5, 0], ["Ga", "8f", 0.25, 0.25, 0.25]], "relaxed_in": "r²SCAN", "starting_structure": "a calculated one from the Alexandria database"}, "ground_state": {"method": "r²SCAN", "program": "dft", "energy_above_hull_meV_per_atom": 58, "magnetic_order": "none"}, "notes_on_the_results": {"notes": ["The plasma frequency is 4.42 eV in the ab plane and 4.15 along c, with a root mean square of 4.33. On their own k-mesh, these sums have 0.46 states per eV and atom at the Fermi level.", "The resistivity times λ is 14.7 × 10⁻¹⁶ Ω m² in the ab plane and 14.8 along c, with a harmonic mean of 14.7."]}, "run_times": {"this_property": ["r²SCAN single point with band energies (13 atoms, 256 k-points, bands at 46 k-points): 23 s on 4 vCPUs (Intel Xeon).", "r²SCAN single point with band energies, 10 runs (13 atoms, 256 k-points): from 10 s (bands at 120 k-points) to 78 s (bands at 714 k-points) on 16 vCPUs, summing to 5.0 min.", "BoltzTraP2, band interpolation and Boltzmann transport, 5 runs (13 atoms): from 4 s (6 bands, 46 irreducible k-points) to 23 s (7 bands, 1,765 irreducible k-points) on 4 vCPUs (Intel Xeon), summing to 47 s.", "Together these used 85 vCPU-minutes."]}}